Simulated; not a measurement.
{"formula": "RbF", "space_group": "Fm-3m", "property": "the electronic and static permittivities, Born charges and optical vibrations at Γ", "method": {"name": "the dielectric response, starting from the crystal as relaxed in r²SCAN0", "program": "our DFT code", "run_in": "r²SCAN0", "as_run": ["Our DFT code calculated the response to a field and the vibrations at Γ by perturbation theory in r²SCAN0, for the relaxed crystal."], "by_quantity": ["birefringence: r²SCAN0, of the electrons alone, at long wavelengths; in size", "refractive index: r²SCAN0, of the electrons alone, at long wavelengths"], "in_general": "Perturbation theory gives the electronic permittivity and, except in most magnets, the Born charges. Where it can't take the ground state's functional, another stands in. Harmonic vibrations give the ions' part. Against measurements, r²SCAN's electronic permittivity was typically 5% off (HSE06's 2%), at worst 31% high or 66% low, and the top frequency 3%. Across 120 crystals, r²SCAN's static permittivity was typically 4% off below 20, and 21% above. Our DFT code gives the electrons' response and force constants. A repeat uses VASP. Our own scripts take slopes where runs give only forces or Berry phases, impose symmetry and sum rules, find the modes, and apply Gonze and Lee's formulas."}, "notes": ["Our DFT code calculated the response to a field and the vibrations at Γ by perturbation theory in r²SCAN0, for the relaxed crystal."], "structure": {"cell": {"a": 5.613}, "sites": [["Rb", "4a", 0, 0, 0], ["F", "4b", 0.5, 0.5, 0.5]], "relaxed_in": "r²SCAN0", "starting_structure": "a measured one from the Crystallography Open Database"}, "values": {"electronic_permittivity": 1.97, "static_permittivity": 6.0, "refractive_index": 1.403, "birefringence": 0, "lowest_optical_vibration_at_Γ_in_cm⁻¹": 160, "highest_vibration_at_Γ_without_the_longitudinal_shift_in_cm⁻¹": 160, "highest_vibration_at_Γ_with_the_longitudinal_shift_in_cm⁻¹": 278}, "notes_on_the_results": {"notes": ["Electronic permittivity ε∞, with the ions held: 1.97. Well below the gap and above the vibrations, the mean gives a refractive index of 1.403.", "Born charges in e, as means over directions: Rb +1.19, F −1.19.", "Static permittivity, with the ions free and the cell held: 5.98. The ions' part comes from the vibration at 160 cm⁻¹, whose kinetic energy is 82% F and 18% Rb.", "Optical vibrations at Γ, without the longitudinal shift, in cm⁻¹: 160* (×3). Those marked * are infrared-active. With the field that a long polar wave brings, the highest frequency in any direction is 278 cm⁻¹."]}, "run_times": {"this_calculation": ["Our DFT code, r²SCAN0 DFPT Γ-point phonons with their ground state (2 atoms, 6×6×6 k-mesh): 49 s on 16 vCPUs (Intel Xeon).", "Our DFT code, r²SCAN0 single point (2 atoms, 4×4×4 k-mesh): 6 s on 16 vCPUs (Intel Xeon).", "Our DFT code, r²SCAN0 DFPT permittivity and Born charges with their ground state (2 atoms, 4×4×4 k-mesh): 4 s on 16 vCPUs (Intel Xeon).", "Together these used 16 vCPU-minutes."]}}